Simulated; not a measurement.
{"formula": "ZnPt3O6", "space_group": "Cmmm", "property": "pair of antisites", "of": {"defect": "Pt and Zn on each other's sites", "charge": 0}, "method": {"name": "r²SCAN supercell, relaxed in a fixed cell", "program": "dft", "known_error": "It wasn't checked against measurement; in our tests larger cells changed it by up to 0.52 eV, and may change it by more where the two atoms aren't neighbours or leave their sites."}, "notes": ["Two nearby atoms of unlike elements, from among Pt and Zn, were exchanged in a supercell of 120 atoms that repeats every 11.9 Å, and all atoms were relaxed in the fixed cell.", "This functional tends to spread holes that may really be localised, with a distortion and a deep level, and no starting structure was made to localise a single one.", "Only the neutral defect was calculated, though in a crystal with a gap a charged one may cost less.", "An element's sites are numbered in the order in which the structure lists them.", "The values leave out spin–orbit coupling.", "The remaining notes are on the crystal's structure and ground state.", "The gap of an oxide of Zn, Cd, In or tetravalent Sn in r²SCAN is often half the real one."], "values": {"energy_to_exchange_two_nearby_atoms_eV": 1.42}, "structure": {"cell": {"a": 7.112, "b": 9.937, "c": 3.173}, "sites": [["Zn", "2a", 0, 0, 0], ["Pt", "2b", 0.5, 0, 0], ["Pt", "4f", 0.25, 0.25, 0.5], ["O", "4j", 0, 0.1493, 0.5], ["O", "8p", 0.211, 0.3722, 0]], "relaxed_in": "r²SCAN", "starting_structure": "a calculated one from the Materials Project"}, "ground_state": {"method": "r²SCAN", "program": "dft", "energy_above_hull_meV_per_atom": 0, "magnetic_order": "none"}, "notes_on_the_results": {"notes": ["The cheapest pair is Pt2–Zn (3.44 Å), whose exchange takes 1.42 eV.", "The mean distance to the atoms that were nearest to each site goes from 2.03 to 2.08 Å with Zn on Pt2's site (6 O, which end at 2.04 to 2.24 Å) and from 2.29 to 2.31 Å with Pt on Zn's site (8 O, which end at 2.03 to 2.58 Å). Those atoms are each site's nearest before the swap, and needn't be so afterwards.", "The exchanged atoms' moments: Pt +0.4 μB, against +0.0 on its own site. Each is counted in a sphere whose size follows the atom's shortest bond, so part of a change can come from that. It has a moment of 1.98 μB. The crystal's gap in r²SCAN is 0.55 eV, and the swap leaves 2.0 holes in the valence band or near it. Electrons or holes crowd the band of so small a cell, and an estimate of that, 0.03 eV, has been taken off the energy.", "A learned potential (PET-OMat) gave DFT its first guesses, and found no other low minimum by pushing the atoms around this pair, leaving aside any in which it goes back. Also relaxed: Pt1–Zn (3.56 Å), 0.74 eV higher."]}, "run_times": {"this_property": ["The learned potential PET-OMat, relaxations of a supercell with an antisite pair (120 atoms, 2 defect positions): 87 s on 16 vCPUs (AMD EPYC).", "r²SCAN relaxation in a fixed cell, 4 runs (120 atoms, 2×2×2 k-mesh): from 33 s (5 steps) to 2.2 min (spin-polarised, 5 steps) on 16 vCPUs (AMD EPYC), summing to 5.3 min.", "r²SCAN single point, 6 runs (120 atoms, spin-polarised): from 55 s (2×2×2 k-mesh) to 5.9 min (32 k-points) on 16 vCPUs (AMD EPYC), summing to 12 min.", "r²SCAN single point (10 atoms, 96 k-points): 5 s on 4 vCPUs (AMD EPYC).", "Together these used 5.1 vCPU-hours.", "Its runs, timed or not, include those on the perfect crystal."]}}